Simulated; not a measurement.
{"formula": "Mg2CoV2O8", "space_group": "Cmce", "property": "refractive index and optical absorption", "method": {"name": "r²SCAN+U by independent particles, moved to HSE06's gap, without excitons, local fields, phonons or spin–orbit coupling", "program": "dft", "known_error": "We have no test on magnets, and in our tests on 54 other crystals with direct gaps over 1.2 eV, it missed the refractive index measured below the gap by 3% on average."}, "notes": ["In a magnet one shift for all transitions is crude, and those within an ion's own shell, which colour many such crystals, are missing.", "The onsets share the error of HSE06's gap. In our tests on 44 magnetic insulators of 3d metals, HSE06 missed the measured gap, mostly an edge of absorption, by 0.7 eV on average, and was usually too wide.", "Coordinates of k are in the reciprocal axes of the conventional cell.", "The remaining notes are on the crystal's structure and ground state.", "In our tests on oxides, the gap in r²SCAN with a U missed measured ones by 0.5 eV on average, and was about as often too wide as too narrow.", "r²SCAN+U can choose the wrong magnetic order, or give one to a crystal that really has none."], "caution": "The crystal's structure or ground state is in some doubt; see the notes after the results.", "structure": {"cell": {"a": 6.034, "b": 11.435, "c": 8.301}, "sites": [["Mg", "8e", 0.25, 0.1345, 0.25], ["Co", "4a", 0, 0, 0], ["V", "8f", 0, 0.1214, 0.6195], ["O", "8f", 0, 0.0017, 0.247], ["O", "8f", 0, 0.249, 0.7266], ["O", "16g", 0.2288, 0.1177, 0.5004]], "relaxed_in": "r²SCAN+U (U = 2.3 eV on Co and 1 eV on V)", "starting_structure": "a calculated one from the Materials Project"}, "values": {"refractive_index_at_long_wavelengths": 2.09, "electronic_permittivity": 4.37, "refractive_index_at_589_nm": 2.17, "refractive_index_at_589_nm_by_polarisation": {"along a": 2.23, "along b": 2.1, "along c": 2.17}, "birefringence_at_long_wavelengths": 0.11, "birefringence_at_589_nm": 0.128, "abbe_number": 20, "onset_of_direct_absorption_at_1_per_μm_eV": 3.82, "onset_above_band_gap_eV": 0.14, "onset_of_direct_absorption_at_10_per_μm_eV": 4.19, "direct_absorption_at_589_nm_per_μm": 0, "efficiency_of_an_ideal_solar_cell_0.5_μm_thick_by_direct_absorption_percent": 0.2}, "ground_state": {"method": "r²SCAN+U", "program": "dft", "energy_above_hull_meV_per_atom": 0, "magnetic_order": "ferromagnetic", "kind_of_order_is_decided_in_this_method": false}, "notes_on_the_results": {"notes": ["Every transition is moved up by 0.92 eV, which makes the least direct gap 3.71 eV, as in HSE06. The band gap in HSE06 is 3.68 eV, and without phonons nothing is absorbed between the two.", "The transition across r²SCAN+U's least direct gap, at the zone-boundary point k = (0, 1, 0), is forbidden or nearly so: its Kane energy 2|p|²/m is under 0.01 eV. The first transition at that point whose mean Kane energy is 1 eV or more lies 1.83 eV higher.", "Some polarisation reaches 1 per μm at 3.80 eV, and at 4.04 eV all of them do, a spread of 0.23 eV. By axis, it is first reached at 3.84 eV along a, 4.04 eV along b and 3.80 eV along c.", "Up to 11 eV, the mean ε₂, smoothed by 0.1 eV, has peaks of 2.8 at 4.5 eV, 5.1 at 5.7 eV and 5.3 at 8.5 eV.", "The remaining notes are on the crystal's structure and ground state.", "The magnetic order is undecided, since the lowest states are too close to rank with confidence."]}, "run_times": {"this_property": ["HSE06 single point with band energies (26 atoms, 32 k-points, bands at 2 k-points, spin-polarised): 2.3 min on 16 vCPUs (Intel Xeon).", "r²SCAN+U single point with independent-particle optics (26 atoms, 144 k-points, 72-point k-mesh for the optics, 211 bands, k·p interpolation between the k-points, spin-polarised): 71 s on 16 vCPUs (AMD EPYC).", "r²SCAN+U single point with independent-particle optics (26 atoms, 144 k-points, 1 k-point for the optics, 68 empty bands, spin-polarised): 66 s on 16 vCPUs (AMD EPYC).", "Together these used 73 vCPU-minutes."]}}